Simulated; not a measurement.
{"formula": "UBrF2", "space_group": "Cmcm", "property": "magnetic ordering temperature, exchange couplings and magnons", "method": {"name": "r²SCAN+U (U = 1 eV on uranium) fit to collinear orders' energies, with a classical Monte Carlo", "program": "The DFT code and UppASD 6.0.2", "known_error": "Our tests had too few crystals with such spins to give its error."}, "notes": ["These values belong to the calculated collinear order, which may well not be the real one, and another order would have others.", "The couplings are from the energies of collinear orders, with the relaxed crystal held. 17 runs were made, in cells of up to 32 atoms. The k-meshes have 18 to 72 points.", "The Curie–Weiss temperature is much rougher than an ordering temperature, and can have the wrong sign where couplings compete.", "With the same couplings, quantum spins S would have mean-field and Curie–Weiss temperatures (S + 1)/S times as large as these classical ones.", "With a U the couplings and magnons may still be too strong. Classical spins order too low, which can hide that in the temperature.", "The remaining notes are on the crystal's structure and ground state.", "The ground state's moments on uranium are the spins alone, without the orbital moments that spin–orbit coupling brings. The real moments on uranium, and their order, may be quite different, or they may vanish.", "In our tests on UO₂, CeO₂ and CeF₃, the gap in r²SCAN+U was about 1 to 3 eV too narrow (against the measured gaps in Chen and Kaltsoyannis, J. Phys. Chem. C 126, 11426, 2022; Lukens et al., Chemical Science, 2023; and Itoh et al., Journal of Luminescence, 2009).", "With spin–orbit coupling a gap in r²SCAN+U is usually too narrow, so it needn't be nearer the real one than the gap without.", "r²SCAN+U can choose the wrong magnetic order, or give one to a crystal that really has none."], "caution": "Some of these results are doubtful; see the notes after them.", "structure": {"cell": {"a": 4.02, "b": 10.934, "c": 7.226}, "sites": [["U", "4c", 0, 0.2239, 0.25], ["Br", "4c", 0, 0.946, 0.25], ["F", "8f", 0, 0.3158, 0.5655]], "relaxed_in": "r²SCAN+U (U = 1 eV on uranium)", "starting_structure": "a calculated one from the Alexandria database"}, "values": {"curie_temperature_K": null}, "ground_state": {"method": "r²SCAN+U", "program": "dft", "energy_above_hull_meV_per_atom": 12, "magnetic_order": "ferromagnetic", "kind_of_order_is_decided_in_this_method": false}, "notes_on_the_results": {"notes": ["Because of the f moments of U, none of the figures below is given as a value.", "They are fitted to E = −Σ J e·e over pairs of unit vectors, so a positive J favours parallel spins. There are 7 couplings, out to 7.2 Å, which take in those of longer bonds. Of the couplings, 3 are too small to tell from none, and taken as none. The model lacks a coupling between spins two steps apart along a row of neighbours, at 8.0 Å. The fit misses the energies by 0.01 meV per spin, where those energies span 0.43 meV per spin. The spins are U 3.0 μB, by the orders' net moments. Spin–orbit coupling is left out, and the functional describes the f moments of U badly, so what follows may be far from the truth.", "The chief couplings in meV, each with the first atom's number of such neighbours: U–U +0.09 (2 at 4.02 Å), +0.04 (4 at 4.17 Å), +0.03 (4 at 5.82 Å), +0.05 (2 at 6.09 Å).", "All of one atom's couplings add up to: U +0.59 meV.", "In the model this order is stable against every small turn, so no spiral, canting or other order lies lower. But the coupling that the model lacks, two steps along a row, can turn such an order into a spiral, and usually lowers the ordering temperature. So a spiral isn't ruled out for the crystal.", "In a classical Monte Carlo (UppASD) it orders at 1.8 K, against 2.3 K in mean field. The Curie–Weiss temperature is +2.3 K for these classical spins.", "Magnons, by UppASD's linear spin-wave theory without anisotropy: their band is 0.58 meV wide, and the stiffness D of ħω = Dq² is 1.5 meV Å², the geometric mean of three principal values that run from 1.2 to 2.0. That is an exchange stiffness A of 0.02 pJ/m.", "The remaining notes are on the crystal's structure and ground state.", "The magnetic order is undecided, since the lowest states are too close to rank with confidence.", "The gap depends on the order: in r²SCAN+U and on the same k-points, another state, with opposed spins and no net moment, has a gap that is 0.09 eV wider."]}, "run_times": {"this_property": ["r²SCAN+U single point, 13 runs (spin-polarised): from 32 s (8 atoms, 72 k-points) to 91 s (16 atoms, 36 k-points) on 4 vCPUs (Intel Xeon), summing to 14 min.", "r²SCAN+U single point, 4 runs (spin-polarised): from 30 s (16 atoms, 36 k-points) to 82 s (32 atoms, 18 k-points) on 16 vCPUs (Intel Xeon), summing to 3.8 min.", "UppASD, classical Heisenberg Monte Carlo temperature scan with the model's ground state and spin waves (2 spins and 12 couplings per cell, supercells of some thousands of spins): 27 s on 16 vCPUs (AMD EPYC).", "Together these used 2.1 vCPU-hours."]}}